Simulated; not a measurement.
{"formula": "Ce(IO3)4", "space_group": "P4_2/n", "property": "band gap", "method": {"name": "HSE06, without phonons or spin–orbit coupling, but for the values that name the coupling", "program": "dft", "known_error": "In our three tests on gaps that end in an empty f level, HSE06 without spin–orbit coupling lay 0 to 1.1 eV above the measured optical gap."}, "notes": ["The change that spin–orbit coupling makes to the gap is from HSE06 made self-consistent with it.", "HSE06's band edges weren't searched for again with the coupling, so its gap with that may really be narrower."], "caution": "The crystal's structure or ground state is in some doubt; see the notes after the results.", "structure": {"origin_choice": 2, "cell": {"a": 9.792, "c": 5.312}, "sites": [["Ce", "2a", 0.25, 0.25, 0.25], ["I", "8g", 0.0287, 0.7483, 0.2159], ["O", "8g", 0.055, 0.3357, 0.0486], ["O", "8g", 0.0926, 0.3255, 0.557], ["O", "8g", 0.1262, 0.8357, 0.7529]], "relaxed_in": "r²SCAN+rVV10", "starting_structure": "a measured one from the Crystallography Open Database"}, "values": {"band_gap_eV": 3.13, "gap_type": "direct", "valence_top_at": "Γ", "conduction_bottom_at": "Γ", "least_direct_gap_eV": 3.13, "band_gap_with_spin_orbit_eV": 3.0, "least_direct_gap_with_spin_orbit_eV": 3.0}, "ground_state": {"method": "r²SCAN+rVV10", "program": "dft", "energy_above_hull_meV_per_atom": 0, "band_gap_eV": 1.89, "band_gap_with_spin_orbit_eV": 1.76, "magnetic_order": "none"}, "notes_on_the_results": {"notes": ["The remaining notes are on the crystal's structure and ground state.", "The ground state's band edges weren't searched for again with spin–orbit coupling, so its gap with that may be too wide."]}, "run_times": {"this_property": ["HSE06 single point with band energies (34 atoms, 45 k-points, bands at 7 k-points): 4.9 min on 32 vCPUs (AMD EPYC).", "HSE06 single point (34 atoms, 8 k-points): 80 s on 16 vCPUs (AMD EPYC).", "HSE06+SOC single point (34 atoms, 8 k-points): 10 min on 32 vCPUs (AMD EPYC).", "Together these used 8.4 vCPU-hours."]}}